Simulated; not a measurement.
{"formula": "C3H7N9O", "space_group": "P2_1/c", "property": "relaxed structure and formation energy", "method": {"name": "r²SCAN+rVV10", "program": "dft", "known_error": "On molecular and organic crystals with hydrogen in our tests, none with a Hubbard U, it put 14 formation energies 0.1 eV per atom below their measured enthalpies, and made volumes 5% too small, on average. Its competing phases and elements may have used any of our builds. Put on one zero, their energies agreed within 0.13 meV per atom in nine of ten, but about one magnetic run in fifty ended in another state."}, "notes": ["The hull is built from a list of measured and predicted phases of these elements, in the same method. Most of those were relaxed by a learned potential and then loosely by DFT, which in a few left the potential's cell as it was.", "The formation energy leaves out zero-point energy, which matters with so much hydrogen, and in our tests those of compounds rich in N–H bonds lay 0.06 to 0.19 eV per atom below their measured enthalpies.", "The cohesive energy is relative to free atoms, and not to free molecules.", "An organic compound can lie far above the hull and still keep, since its bonds change only over high barriers.", "The groups are judged by their atoms' distances, and leave out bonds to metals.", "A label such as C1 counts that element's sites, in the structure's order.", "The formation energy is relative to graphite, H₂ molecules, O₂ molecules and N₂ molecules.", "Our list of phases has no other structure of this formula, so none was compared.", "In a crystal of molecules, the gap in r²SCAN+rVV10 was typically 35 to 45% narrower than by G₀W₀ in our tests."], "values": {"formation_energy_eV_per_atom": -0.068, "energy_above_hull_meV_per_atom": 257, "cohesive_energy_eV_per_atom": 4.34, "band_gap_eV": 3.27, "gap_is_direct": false, "least_direct_gap_eV": 3.28, "density_g_per_cm3": 1.7, "volume_Å3_per_atom": 9.03, "magnetic_order": "none", "covalent_groups_of_non_metals_per_formula_unit": {"C3H2N7O": 1, "N2H5": 1}, "dimensions_of_bonding": 0, "is_polar": false, "nearest_neighbours_Å": {"H–N": 1.03, "C–N": 1.29, "N–N": 1.31, "C–O": 1.37}, "neighbours": {"C1": "2 N at 1.34 Å and 1 C at 1.43 Å", "C2": "1 N at 1.29 Å, 1 O at 1.37 Å and 1 C at 1.43 Å", "C3": "2 N at 1.31 and 1.32 Å and 1 O at 1.37 Å", "H1": "1 N at 1.03 Å, facing 1 N at 2.04 Å (N–H···N 158°)", "H2, H3, H4, H5, H6 and H7": "1 N at 1.03 to 1.06 Å, facing 1 N at 1.76 to 1.98 Å (N–H···N 154 to 176°)", "O": "2 C at 1.37 Å (103° apart)", "N1, N4, N6 and N9": "1 N at 1.33 to 1.39 Å and 1 C at 1.29 to 1.34 Å (N–N–C 104 to 107°)", "N2": "2 H at 1.03 Å (108° apart) and 1 N at 1.45 Å", "N3 and N5": "2 N at 1.31 to 1.33 Å (110° apart)", "N7": "3 H (2 at 1.04 and 1 at 1.06 Å) and 1 N at 1.45 Å", "N8": "2 H at 1.03 Å (122° apart) and 1 C at 1.31 Å"}, "lowest_mixture_of_other_formulas": [{"formula": "C3H6N6", "space_group": "P2_1/c", "share_of_atoms": 0.5, "formation_energy_eV_per_atom": -0.23}, {"formula": "NH4CH2O2N", "space_group": "Ibam", "share_of_atoms": 0.275, "formation_energy_eV_per_atom": -0.731, "structure_is_from": "the Materials Project"}, {"formula": "N2", "space_group": "P4_2/mnm", "share_of_atoms": 0.2, "formation_energy_eV_per_atom": -0.047, "structure_is_from": "the Materials Project"}, {"formula": "C", "share_of_atoms": 0.025}], "energy_above_that_mixture_meV_per_atom": 257}, "measured": ["Measured at 298 K: a = 3.671 Å, b = 13.859 Å, c = 15.598 Å and β = 91.27° (Zhang et al., Dalton Transactions, 2023; COD 7713694). The relaxed volume is 9.0% smaller. In the measured cell, the relaxed fractional coordinates put every atom but H within 0.08 Å of its measured place, and every H within 0.28 Å. A measured place of H is often rough, above all where it was found with X-rays, which hardly see H and put it too near the atom that it is bonded to.", "Measured: volume 9.92 Å³/atom (298 K, diffraction)."], "structure": {"cell": {"a": 3.522, "b": 13.552, "c": 15.13, "beta": 89.61}, "sites": [["C", "4e", 0.0601, 0.1282, 0.2471], ["C", "4e", 0.213, 0.1673, 0.3273], ["C", "4e", 0.3829, 0.2217, 0.919], ["H", "4e", 0.171, 0.5177, 0.9159], ["H", "4e", 0.1859, 0.6308, 0.958], ["H", "4e", 0.3114, 0.6918, 0.819], ["H", "4e", 0.3197, 0.5724, 0.7818], ["H", "4e", 0.3074, 0.0738, 0.9191], ["H", "4e", 0.3417, 0.1108, 0.6424], ["H", "4e", 0.4474, 0.6263, 0.4882], ["O", "4e", 0.2139, 0.2325, 0.8386], ["N", "4e", 0.0665, 0.0327, 0.2245], ["N", "4e", 0.1086, 0.5903, 0.9034], ["N", "4e", 0.096, 0.5304, 0.3548], ["N", "4e", 0.1018, 0.6836, 0.3154], ["N", "4e", 0.1966, 0.6195, 0.3783], ["N", "4e", 0.3659, 0.1216, 0.3929], ["N", "4e", 0.3755, 0.6188, 0.8349], ["N", "4e", 0.4354, 0.1322, 0.9502], ["N", "4e", 0.4797, 0.1925, 0.4533]], "relaxed_in": "r²SCAN+rVV10", "before_relaxation": {"source": "a measured one from the Crystallography Open Database", "space_group": "P2_1/c", "cell": {"a": 3.671, "b": 13.859, "c": 15.598, "beta": 91.27}, "sites": [["C", "4e", 0.0474, 0.1289, 0.2488], ["C", "4e", 0.205, 0.1671, 0.3291], ["C", "4e", 0.3734, 0.2235, 0.9203], ["H", "4e", 0.1382, 0.5311, 0.9162], ["H", "4e", 0.1431, 0.6299, 0.9474], ["H", "4e", 0.3165, 0.6795, 0.8192], ["H", "4e", 0.3244, 0.5798, 0.7904], ["H", "4e", 0.3477, 0.086, 0.9219], ["H", "4e", 0.4159, 0.1131, 0.6444], ["H", "4e", 0.4697, 0.6268, 0.5], ["O", "4e", 0.2077, 0.2332, 0.8405], ["N", "4e", 0.0555, 0.0343, 0.2272], ["N", "4e", 0.1033, 0.5926, 0.9018], ["N", "4e", 0.1095, 0.5313, 0.3515], ["N", "4e", 0.1126, 0.6834, 0.3119], ["N", "4e", 0.2099, 0.6194, 0.3747], ["N", "4e", 0.3528, 0.1214, 0.3934], ["N", "4e", 0.3566, 0.6188, 0.8353], ["N", "4e", 0.423, 0.135, 0.951], ["N", "4e", 0.4673, 0.1925, 0.4544]]}}, "notes_on_the_results": {"notes": ["DFT reaches this structure both by itself and after a learned potential has taken the relaxation's first steps. No distortion of lower symmetry was looked for, except any that an order of spins or orbitals brings, so the crystal may be unstable against one.", "Its volume ends 9% smaller than in the measured structure from which it began. The calculation leaves out thermal and zero-point expansion.", "The strongest bonds, judged by their lengths, form separate C₃H₂ON₇ and N₂H₅ groups, and the shortest contact between those is H–N at 1.76 Å. That joins two of one kind of part, and not parts of different kinds. Between atoms other than H it is N–N at 2.82 Å.", "No moments survive from a start with parallel spins.", "The band gap is indirect, from a point near k = (0.22, 0, 0) to Γ. The least direct gap lies at Γ. Here k is in the reciprocal axes of the conventional cell."]}, "run_times": {"relaxation_and_ground_state": ["The learned potential PET-MAD, first guess at the structure, which DFT may not use (80 atoms): 50 s on 4 vCPUs (AMD EPYC).", "r²SCAN+rVV10 single point, 2 runs (80 atoms, spin-polarised): 27 s (12 k-points) and 33 s (20 k-points) on 16 vCPUs (Intel Xeon).", "r²SCAN+rVV10 relaxation, 5 runs (80 atoms): from 14 s (20 k-points, 2 steps) to 22 s (20 k-points, 14 steps) on 16 vCPUs, summing to 88 s.", "r²SCAN+rVV10 single point with band energies, 2 runs (80 atoms, 20 k-points): 8 s (bands at 15 k-points) and 16 s (bands at 40 k-points) on 16 vCPUs (AMD EPYC).", "Together these used 49 vCPU-minutes."]}}